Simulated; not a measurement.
{"formula": "Cu2AgAu4", "space_group": "Pbam", "property": "optical response and colour of a metal", "method": {"name": "r²SCAN", "program": "dft", "known_error": "In our tests on 21 metals, its reflectance near 633 nm missed the measured one by 4 percentage points in the median, but by 19 to 28 in copper, TiN and AuAl₂, and in an earlier test by 38 in VN."}, "notes": ["The spectrum is that of independent particles, without local fields or spin–orbit coupling. The free electrons' damping isn't calculated, but taken as 0.1 eV. The transitions between bands are smeared by 0.1 eV, and their lifetimes, which would smooth peaks and dips, are left out.", "A reflectance is a flat surface's at normal incidence, and the colour is that of its mirror reflection in daylight. They and ε are means over polarisations. The film is free-standing and has that mean ε, and the sunlight is AM1.5G. The sphere is far smaller than the wavelength, and a value for a range is a mean over photon energy.", "r²SCAN puts the filled d bands of Cu and Au too high, so any transitions from them begin too low, in a true metal by some tenths of an eV.", "The lowest plasmon is taken as the first energy at which ε₁ rises through zero with an ε₂ under 2, or under 5 if that zero is sharp."], "values": {"unscreened_plasma_energy_of_free_electrons_eV": 7.05, "least_unscreened_plasma_energy_over_polarisations_eV": 6.38, "polarisation_of_plasmon_and_onset": "along a", "lowest_plasmon_eV": null, "interband_onset_eV": null, "reflectance_percent": {"450 nm": 50, "550 nm": 62, "633 nm": 70, "650 nm": 72}, "permittivity_at_633_nm": {"ε1": -10, "ε2": 9.5}, "interband_ε2": {"0.5 eV": 33, "0.75 eV": 39, "1 eV": 27, "1.25 eV": 16, "1.5 eV": 9.9, "2 eV": 8.9, "3 eV": 8.7, "5 eV": 4.2}, "plasmonic_quality_−ε1/ε2_at_633_nm": 1.1, "colour_CIELAB": {"L*": 83, "a*": 2, "b*": 11, "C*": 11}, "sunlight_absorbed_by_an_opaque_piece_percent": 26, "daylight_through_a_10_nm_film_percent": 39, "width_of_hyperbolic_range_eV": 0.0, "absorption_of_a_small_sphere_in_water_um2_per_um3": {"400 to 700 nm": 26, "700 to 1350 nm": 2.7}, "mean_interband_ε2_from_800_to_2500_nm": 25}, "structure": {"cell": {"a": 5.373, "b": 10.338, "c": 4.183}, "sites": [["Cu", "4g", 0.167, 0.1458, 0], ["Ag", "2b", 0, 0, 0.5], ["Au", "4g", 0.1822, 0.4041, 0], ["Au", "4h", 0.0786, 0.7258, 0.5]], "relaxed_in": "r²SCAN", "starting_structure": "a calculated one from the Alexandria database"}, "ground_state": {"method": "r²SCAN", "program": "dft", "energy_above_hull_meV_per_atom": 78, "magnetic_order": "none"}, "notes_on_the_results": {"notes": ["The free electrons' plasma energy is 7.05 eV (7.9 along a, 6.7 along b and 6.4 along c). The plasmon is given for light polarised along a, where the crystal conducts best. That polarisation's ε₁ first rises through zero at 6.27 eV, but with an ε₂ of 3.5 that is too damped to count as a plasmon. With such a loss a zero counts only if its width is under a fifth of its energy, and this one's width is more than that energy. That polarisation has no plasmon up to 23 eV.", "For light polarised along a, the ε₂ of the transitions between bands is already over 1 at 0.3 eV, the lowest energy that is looked at, so no onset is given.", "The absorption of a small sphere of it in water has no strong, clear peak between 0.5 and 5 eV, but rises to 96 μm² per μm³ by 5 eV. The sphere's plasmon needs ε₁ near −3.5 and a small ε₂.", "From 5.94 eV to 6.27 eV, ε₁ is negative for one polarisation and positive for another. But to count as hyperbolic it has to be larger in size than ε₂ in both, and no such range is 0.05 eV wide. Within that stretch it comes nearest at 6.11 eV, where ε is −0.10 + 3.5i along a, 0.06 + 3.3i along b and 0.10 + 3.4i along c."]}, "run_times": {"this_property": ["r²SCAN single point with independent-particle optics (14 atoms, 252 k-points, 126-point k-mesh for the optics, 206 bands, k·p interpolation between the k-points): 8.3 min on 4 vCPUs (Intel Xeon)."]}}